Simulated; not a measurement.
{"property": "capture of carriers at a defect's level", "host": "α-Al₂O₃", "formula": "Al2O3", "space_group": "R-3c", "defect": "Cl on a site of O next to F on a site of O", "symbol": "Cl_O–F_O", "level": "(0/-1)", "series": ["Capture at the levels of Cl_O–F_O in α-Al₂O₃", "Capture at the (0/-1) level of Cl_O in α-Al₂O₃, alone and with a neighbouring defect", "Capture at the (0/-1) level of F_O in α-Al₂O₃, alone and with a neighbouring defect"], "method": "Every value is calculated by DFT, and not measured, in our plane-wave PAW DFT code. Each is under its method's name: the screened hybrid HSE06; DD-r²SCAN, which is r²SCAN with a share of 1/ε∞ = 0.322 of unscreened exact exchange; the middle-range hybrid HISS; or plain r²SCAN, whose gap is too narrow. The cell has 190 sites, on r²SCAN's lattice, with one mean-value k-point and smooth cutoffs centred on 510 eV (HSE06 and HISS) and 570 eV (DD-r²SCAN and r²SCAN). Each charge's start came from a search of many sites, shapes and spins in r²SCAN and HSE06, on an earlier build. HSE06 relaxed those starts. To find two states that a downhill path joins, one charge's structure is then given the other charge and relaxed. Each method relaxed both states at those spins, and followed each along the line through the minima, with closed shells kept unpolarised. Lower electronic states were searched for at both minima's structures, and not at the other points. The points take a looser SCF tolerance than the default, which moved a test's energy by under 0.2 meV. Where the carrier leaves its orbital on the defect, the difference of the two curves is extended as a straight line. Levels have Kumagai and Oba's correction (Phys. Rev. B 89, 195205), and count from that method's own band edges. The ions beyond the cell are added, as a second vibration that a point charge displaces, to the relaxation energies, Huang–Rhys factors, light, barriers and cross-sections. Cross-sections follow Alkauskas, Yan and Van de Walle (Phys. Rev. B 90, 075202), on each method's anharmonic curves. All take HSE06's electron–phonon coupling with the bands within 26 meV of the edge, uncorrected for the cell's charge, and a point charge's Sommerfeld factor at HSE06's harmonic mean mass. That analysis is by our own code. There is no spin–orbit coupling, dispersion term, vibrational entropy or narrowing of the gap by vibrations.", "lab_check": {"result": "This kind missed most of the marks that were set before it was compared with measurements. Only its levels passed. The figures are HSE06's, mostly for Si, Ge and GaN, and no gate oxide or silicon nitride was checked.", "levels": "Passed in HSE06 and DD-r²SCAN, and missed in the other two. 55 of 57 were found, and missed by 0.13 eV on average (10% of the gap), and by up to 0.67. DD-r²SCAN's missed by 0.13, HISS's by 0.18 and r²SCAN's by 0.28. Differences within a host missed by 0.14 eV, which is 90% of their mean size, though those over 0.2 eV had the right sign in 93% of pairs. The only three in oxides (Ga₂O₃ and ZnO) were all about 0.4 eV too shallow (34 to 71% of their depth). HSE06's gaps of GaN and AlN are 8% too narrow, and the other hybrids' 5 to 16% too wide. Oxides' gaps may be further off.", "relaxation_energies": "Missed. 20 were too large by 0.17 eV on average (53% of the measured mean), as an offset and not a factor, and the other hybrids' were larger still. In GaN about 0.07 eV of that comes from how the measured ones are defined. Changes within a host were good to 28%, and those over 0.1 eV had the right sign in 96% of pairs. Ten phonon energies were 37% too low, largely as they leave out the ions beyond the cell.", "light": "Missed. All 16 energies were too low, by 0.45 eV on average (17%; DD-r²SCAN's missed by 12% and HISS's by 11%) and by up to 1.3 in ZnO, though changes over 0.2 eV within a host all had the right sign. Ten widths in GaN were within 11% on average, but their order was unreliable.", "cross_sections": "Missed badly. 30 of 44 got a value. The 16 that release under three times their relaxation energy were off by a median factor of 10, and by up to 10⁵. The other 14 were off by a median factor of about 6,000, and by up to 10¹⁰ or more, nearly all too low, as were all 7 at attractive centres.", "barriers": "Missed. The cross-sections' own had a value for only 11, which missed by 0.02 eV on average, or as much as their size. Of the 16 classical barriers on the curves, 8 were under 0.1 eV, and the rest were 0.12 to 2.3 eV. So a high barrier or a small cross-section here doesn't show that the real capture is slow."}, "known_error": "A random sample, of 69 levels of 25 defects, was repeated in HSE06 in a cell about twice as large, at one k-point. In gaps over 2 eV the levels moved by 0.3% of the gap on average, the relaxation energies by 1.5% of their mean and the barriers by 5% of theirs. In narrower gaps those were 1.3%, 7% and 27%, the last mostly in a few cases. Cross-sections typically moved under twofold, but at worst by over 10⁵ (in Ge). By the later, fuller set of those repeats, about one in nine distances between the minima, and one in seven Huang–Rhys factors, moved by 10% or more. Searching 26 crossings in all coordinates changed their barriers by about 20% of their mean, and lowered 5 by over 0.1 eV. In a small cell, VASP's HSE06 repeated 172 sums of the two relaxation energies to 0.3% of their mean in the wider gaps, and to 0.5% in the narrower. In one more it ended in another electronic state, and was 55% higher. A barrier that rests on an extended curve is rough. Searching 61 defects again, with three times the random moves, found a lower state at 7 of their 183 stable charges (4%).", "definitions": "Q is the mass-weighted distance along the straight line from the higher charge's minimum (x = 0) to the lower's (x = 1). A charge's relaxation energy is its energy at the other's structure above its own minimum. Its phonon energy is from the cell's curvature along Q about that minimum, and its Huang–Rhys factor counts the phonons in its relaxation. A barrier on the curves is the least classical energy at which the two states meet, with the carrier at its band's edge. Tunnelling or a crossing off the line can make a real activation energy far lower, and a repulsive centre's field adds to it. Marcus's is (released − λ)²/4λ, for the mean relaxation energy λ, where the two are within twofold. A capture is inverted if it releases more than the final charge's relaxation energy. Light's energies are vertical ones, between the level and that band's edge. They're given where they lie in the gap and both charges keep the carrier on the defect, and don't show that it glows. A width is at half height, for a Gaussian. It takes one vibration along the line for all those in the cell, and so is narrower than they would give wherever soft and stiff ones both take part. A cross-section is for direct capture by many phonons alone, into one final structure, and is the coefficient over √(3kT/m), with the density-of-states mass. It leaves out capture through excited or hydrogen-like states, other vibrations, Auger capture and light, so a real one can be far larger. The carrier is taken to be in its band, though many oxides trap holes by themselves. A host's atom between the sites, with an empty site beside it, has sometimes just swung aside by about 1 Å, with its bonds whole. A small v is a vacancy.", "notes_with_values_in_HSE06_unless_they_name_another_method": ["Some of these results are doubtful; see the notes after them."], "band_gap_eV": {"HSE06": 8.11, "DD-r²SCAN": 10.15, "HISS": 9.45, "r²SCAN": 7.15}, "level_above_valence_band_eV": {"HSE06": 7.78, "DD-r²SCAN": 8.92, "HISS": 8.55, "r²SCAN": 6.94}, "distance_between_the_minima_u½Å": {"HSE06": 1.97, "DD-r²SCAN": 2.04, "HISS": 2.01, "r²SCAN": 2.07}, "longest_move_of_an_atom_Å": {"HSE06": 0.18, "DD-r²SCAN": 0.16, "HISS": 0.16, "r²SCAN": 0.22}, "part_of_each_relaxation_energy_from_ions_beyond_the_cell_eV": 0.39, "states": [{"charge": 0, "net_spin_μB": 0, "structure_in_HSE06": "One Cl lies on a 4-fold site of O, with 4 Al at 2.18 to 2.34 Å, 7 O at 2.65 to 2.79 Å and 1 F at 2.67 Å. One F lies between the sites, with 2 Al at 1.75 to 1.88 Å and 1 O at 2.28 Å. A 4-fold site of O is empty, 2.77 Å from the Cl and 1.08 Å from the F. Those two atoms are 2.67 Å apart. Of the host's other atoms, these have drawn together: Al–Al from 3.50 to 2.63 Å. Of the host's other atoms, these have drawn apart: Al–O from 1.97 to 2.84 Å and Al–O from 1.97 to 2.81 Å. Only an atom's twelve nearest neighbours are counted, and others may be as near as the last.", "relaxation_energy_eV": {"HSE06": 1.49, "DD-r²SCAN": 1.57, "HISS": 1.58, "r²SCAN": 1.51}, "phonon_energy_meV": {"HSE06": 49, "DD-r²SCAN": 49, "HISS": 50, "r²SCAN": 47}, "Huang_Rhys_factor": {"HSE06": 26.0, "DD-r²SCAN": 28.0, "HISS": 28.0, "r²SCAN": 28.0}}, {"charge": -1, "net_spin_μB": 1, "structure_in_HSE06": "One Cl lies on a 4-fold site of O, with 4 Al at 2.17 to 2.35 Å, 7 O at 2.66 to 2.79 Å and 1 F at 2.71 Å. One F lies between the sites, with 2 Al at 1.78 to 1.90 Å and 2 O at 2.24 to 2.27 Å. A 4-fold site of O is empty, 2.76 Å from the Cl and 1.24 Å from the F. Those two atoms are 2.71 Å apart. Of the host's other atoms, these have drawn together: Al–Al from 3.50 to 2.48 Å. Of the host's other atoms, these have drawn apart: Al–O from 1.97 to 2.96 Å and Al–O from 1.97 to 2.99 Å. Only an atom's twelve nearest neighbours are counted, and others may be as near as the last.", "relaxation_is_a_rough_one_from_an_extended_curve_in": "HSE06 and r²SCAN", "relaxation_energy_eV": {"HSE06": 1.32, "DD-r²SCAN": 1.42, "HISS": 1.43, "r²SCAN": 1.26}, "phonon_energy_meV": {"HSE06": 48, "DD-r²SCAN": 48, "HISS": 49, "r²SCAN": 46}, "Huang_Rhys_factor": {"HSE06": 23.0, "DD-r²SCAN": 25.0, "HISS": 25.0, "r²SCAN": 22.0}}], "electron_capture": {"reaction": "Cl_O–F_O(0) + e⁻ → Cl_O–F_O(-1)", "centre": "neutral", "energy_released_eV": {"HSE06": 0.34, "DD-r²SCAN": 1.23, "HISS": 0.89, "r²SCAN": 0.21}, "barrier_on_the_curves_eV": {"DD-r²SCAN": 0.01, "HISS": 0.06}, "Marcus's_barrier_eV": {"HSE06": 0.2, "DD-r²SCAN": 0.01, "HISS": 0.06, "r²SCAN": 0.25}, "absorbed_light_that_frees_the_carrier_eV": {"HSE06": 1.83, "DD-r²SCAN": 2.8, "HISS": 2.47, "r²SCAN": 1.72}, "direct_multiphonon_cross_section_at_300_K_cm²": {"HSE06": 3.3e-18, "DD-r²SCAN": 2.9e-15, "HISS": 5.8e-16, "r²SCAN": 4.8e-19}, "its_range_among_the_hybrids_in_decades": 2.9, "in_HSE06": {"coupling_eV_per_u½Å": 0.029, "coupling_taken_at": "Cl_O–F_O(-1)", "Sommerfeld_factor_at_300_K": 1.0, "coefficient_at_300_K_cm³_per_s": 6.2e-11, "cross_section_cm²": {"150 K": 6.2e-19, "450 K": 1.1e-17}, "its_activation_energy_near_300_K_eV": 0.08}}, "hole_capture": {"reaction": "Cl_O–F_O(-1) + h⁺ → Cl_O–F_O(0)", "centre": "attractive", "energy_released_eV": {"HSE06": 7.78, "DD-r²SCAN": 8.92, "HISS": 8.55, "r²SCAN": 6.94}, "barrier_on_the_curves_eV": {"HSE06": "over 2.5", "DD-r²SCAN": "over 2.5", "HISS": "over 2.5", "r²SCAN": "over 2.5"}, "Marcus's_barrier_eV": {"HSE06": "over 2.5", "DD-r²SCAN": "over 2.5", "HISS": "over 2.5", "r²SCAN": "over 2.5"}, "emitted_light_eV": {"HSE06": 6.29, "DD-r²SCAN": 7.35, "HISS": 6.97, "r²SCAN": 5.43}, "its_width_at_0_K_eV": {"HSE06": 0.74, "DD-r²SCAN": 0.75, "HISS": 0.75, "r²SCAN": 0.73}, "doubts_on_the_cross_section": "In HSE06 the capture releases over three times its relaxation energy, where one vibration gives far too little, and other routes usually take over. An attractive centre often captures much faster through its hydrogen-like states.", "direct_multiphonon_cross_section_at_300_K_cm²": {"HSE06": "under 1e-24", "DD-r²SCAN": "under 1e-24", "HISS": "under 1e-24", "r²SCAN": "under 1e-24"}, "in_HSE06": {"coupling_eV_per_u½Å": 0.0058, "coupling_taken_at": "Cl_O–F_O(-1)", "Sommerfeld_factor_at_300_K": 15.0}}, "agreement_between_methods": {"the_level_lies": {"in the gap's upper half": "HSE06, DD-r²SCAN, HISS and r²SCAN"}, "the_lower_barrier_on_the_curves_is": {"the electron's": "HSE06, DD-r²SCAN, HISS and r²SCAN"}, "the_electron's_capture_is": {"not inverted": "HSE06, DD-r²SCAN, HISS and r²SCAN"}, "the_hole's_capture_is": {"inverted": "HSE06, DD-r²SCAN, HISS and r²SCAN"}, "range_of_λ_among_the_hybrids_as_percent_of_its_mean": 7}, "atoms_in_HSE06": {"orbital_that_takes_the_carrier": "By Löwdin's projections at x = 0.5 and one k-point, which can make like atoms differ, it has 29% on Al1 (mostly p), 22% on Al4 (mostly s) and 6% on O5 (mostly s), and 2% on the half of the atoms that is furthest from the defect.", "bonds_and_near_distances_that_change_most_Å_from_0_to_-1": ["Al4–O6 2.155 → 2.389", "Al8–O5 2.031 → 1.926", "Al1–O5 1.862 → 1.965", "Al4–O5 1.904 → 1.994", "O7–Al2 1.865 → 1.950", "Al4–O4 1.877 → 1.942"], "columns": "atom | place at x = 0, in Å from the defect's middle | move to x = 1, in Å | moments at x = 0 and 1, in μB", "nearest_atoms": ["Cl1 | 1.37 -1.12 -0.11 | -0.01 0.01 0.02 | 0.00 0.04", "F1 | -0.35 0.87 0.35 | 0.05 0.06 0.16 | 0.00 0.05", "Al1 | -0.83 -0.94 0.19 | -0.07 0.12 -0.06 | 0.00 0.21", "Al2 | 0.01 1.76 -1.11 | -0.07 -0.11 0.01 | 0.00 0.06", "Al3 | -2.47 0.18 -1.52 | 0.00 0.01 0.02 | 0.00 0.05", "Al4 | -2.66 0.34 1.13 | 0.04 0.05 0.07 | 0.00 0.20", "Al5 | 2.36 -2.72 -1.22 | -0.01 0.02 0.01 | 0.00 0.00", "Al6 | 2.33 0.38 1.27 | 0.01 -0.02 0.00 | 0.00 0.00", "O1 | 0.81 0.21 2.20 | 0.06 -0.01 0.07 | 0.00 0.00", "O2 | 1.72 1.60 -0.30 | 0.00 -0.02 -0.01 | 0.00 0.00", "Al7 | 2.37 0.35 -1.63 | 0.00 0.00 0.00 | 0.00 0.01", "O3 | -1.81 1.76 1.98 | -0.01 0.04 0.05 | 0.00 0.01", "O4 | -3.23 1.53 -0.20 | -0.03 0.04 0.00 | 0.00 0.03", "O5 | -1.60 -1.05 1.88 | 0.06 -0.04 0.08 | 0.00 0.07", "O6 | -3.41 -1.11 -0.28 | -0.04 -0.05 -0.13 | 0.00 0.04", "Al8 | -0.04 -1.10 3.18 | 0.00 -0.02 -0.01 | 0.00 0.01", "O7 | 0.65 2.94 -2.42 | -0.01 -0.02 0.00 | 0.00 0.00"]}, "curves_in_HSE06": {"columns": "x | Q in u½Å | the cell's energy in eV above its own minimum, of Cl_O–F_O(0) | of Cl_O–F_O(-1). Brackets mark a point that the curve leaves out, as one charge's electrons are changing their state there or before it, and a dash one that wasn't obtained.", "points": ["-1.53 | -3.00 | 2.609 | –", "-1.13 | -2.22 | 1.405 | –", "-0.74 | -1.46 | 0.603 | –", "-0.36 | -0.71 | 0.140 | (1.013)", "0.00 | 0.00 | 0.000 | (0.826)", "0.25 | 0.49 | 0.069 | 0.535", "0.50 | 0.98 | 0.274 | 0.248", "0.75 | 1.47 | 0.617 | 0.064", "1.00 | 1.97 | 1.098 | 0.000", "1.37 | 2.70 | 2.074 | 0.151", "1.74 | 3.41 | 3.336 | 0.610", "2.11 | 4.14 | 4.921 | 1.408", "2.49 | 4.89 | 6.898 | 2.608"]}, "host_crystal": {"primitive_cell_Å": ["-4.7596 0.0000 0.0000", "2.3798 -4.1219 0.0000", "-2.3798 1.3740 4.3321"], "supercell_matrix": [[-2, -3, -1], [0, 2, -1], [3, 0, -1]], "nearest_image_Å": 12.7, "means_over_directions_in_r²SCAN": {"optical_permittivity": 3.1, "static_permittivity": 10.1, "mean_longitudinal_optical_phonon_meV": 108}, "masses_of_one_band_and_valley_in_HSE06": {"electron": {"density_of_states": 0.38, "harmonic_mean": 0.38}, "hole": {"density_of_states": 2.1, "harmonic_mean": 0.9}}}, "notes_on_the_results": {"notes_with_values_in_HSE06_unless_they_name_another_method": ["In Cl_O–F_O(0), F has left its site.", "In Cl_O–F_O(-1), F has left its site.", "Cl_O–F_O(-1) is never the lowest charge (a negative U), by at least 0.19 eV: 0 and -2 are equal at 7.57 eV from the valence band's edge.", "When the lowest Cl_O–F_O(-1) was given a hole, it relaxed to a state 0.58 eV above the lowest Cl_O–F_O(0)."]}, "run_times": ["HSE06 relaxation and search for lower electronic states in our DFT code, 4 runs (190 atoms): 19 to 43 s each on one H100.", "HSE06 in our DFT code: both charges' relaxations, the points of both curves, and the searches for lower electronic states (190 atoms): 160 s on one H100.", "HSE06 relaxation of the perfect supercell, and band edges in the primitive cell, in our DFT code (190 atoms): 22 s on one H200.", "HSE06 electron–phonon couplings with the band edges in our DFT code (190 atoms): 82 s on one H100.", "DD-r²SCAN in our DFT code: both charges' relaxations, the points of both curves, and the searches for lower electronic states (190 atoms): 194 s on one H100.", "DD-r²SCAN relaxation of the perfect supercell, and band edges in the primitive cell, in our DFT code (190 atoms): 15 s on one H100.", "HISS in our DFT code: both charges' relaxations, the points of both curves, and the searches for lower electronic states (190 atoms): 190 s on one H100.", "HISS relaxation of the perfect supercell, and band edges in the primitive cell, in our DFT code (190 atoms): 28 s on one H200.", "r²SCAN in our DFT code: both charges' relaxations, the points of both curves, and the searches for lower electronic states (190 atoms): 588 s on 32 vCPUs (Intel Xeon 6975P-C).", "r²SCAN relaxation of the perfect supercell, and band edges in the primitive cell, in our DFT code (190 atoms): 20 s on 32 vCPUs (Intel Xeon)."]}